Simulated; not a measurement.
{"formula": "Ba2PbB6O12", "space_group": "R-3c", "property": "infrared spectrum", "method": {"name": "r²SCAN, from the harmonic vibrations at Γ and the Born charges", "program": "dft", "known_error": "In our tests of r²SCAN on 200 measured infrared and Raman lines of 41 crystals, half of the frequencies were within 1.6% and nine in ten within 7%, soft ones worst, but no intensity was compared with a measurement."}, "notes": ["By symmetry, the optical modes are 10A1g + 21Eg, seen in Raman spectra alone; 10A2u + 20Eu, seen in infrared spectra alone; and 10A1u + 11A2g, seen in neither.", "Only a few kinds of bond are examined in naming a mode's motion, so it may also stretch others.", "The lines are at their harmonic, transverse frequencies. Stability away from Γ wasn't calculated. Intensities are areas, averaged over directions and for a mole of the formula as it's written. A relative one has the largest as 100, and is null where symmetry forbids the line. Brackets give the direction of the field that is absorbed. Only the main shares of the kinetic energy are given.", "The values leave out spin–orbit coupling.", "The remaining notes are on the crystal's structure and ground state.", "The gap in r²SCAN is typically 20 to 30% too narrow, by our tests.", "With spin–orbit coupling a gap in r²SCAN is usually too narrow, so it needn't be nearer the real one than the gap without."], "structure": {"cell": {"a": 7.225, "c": 37.337}, "sites": [["Ba", "12c", 0, 0, 0.1484], ["Pb", "6a", 0, 0, 0.25], ["B", "36f", 0.0389, 0.2134, 0.4599], ["O", "36f", 0.0067, 0.2638, 0.7961], ["O", "36f", 0.0372, 0.2069, 0.5413]], "relaxed_in": "r²SCAN", "starting_structure": "a calculated one from the Materials Project"}, "values": {"infrared_active_lines": 30, "strongest_line_cm-1": 1251, "its_intensity_km_per_mol": 6954, "total_intensity_km_per_mol": 18074, "highest_polar_longitudinal_frequency_cm-1": 1504, "lines": [{"frequency_cm-1": 37, "symmetry": "Eu (⊥ c)", "relative_intensity": 0, "raman_active": false, "kinetic_energy": "Ba 60%, O 30%"}, {"frequency_cm-1": 42, "symmetry": "Eg", "relative_intensity": null, "raman_active": true, "kinetic_energy": "Pb 62%, O 23%"}, {"frequency_cm-1": 61, "symmetry": "A2g", "relative_intensity": null, "raman_active": false, "kinetic_energy": "Ba 56%, Pb 36%"}, {"frequency_cm-1": 73, "symmetry": "A1u", "relative_intensity": null, "raman_active": false, "kinetic_energy": "Ba 56%, O 32%"}, {"frequency_cm-1": 79, "symmetry": "Eu (⊥ c)", "relative_intensity": 0, "raman_active": false, "kinetic_energy": "Pb 59%, Ba 33%"}, {"frequency_cm-1": 79, "symmetry": "A2u (∥ c)", "relative_intensity": 5, "raman_active": false, "kinetic_energy": "O 46%, Pb 31%, B 16%", "motion": "shifts B₃O₆ groups"}, {"frequency_cm-1": 85, "symmetry": "A1g", "relative_intensity": null, "raman_active": true, "kinetic_energy": "Ba 95%"}, {"frequency_cm-1": 90, "symmetry": "Eg", "relative_intensity": null, "raman_active": true, "kinetic_energy": "O 59%, Ba 26%"}, {"frequency_cm-1": 97, "symmetry": "Eg", "relative_intensity": null, "raman_active": true, "kinetic_energy": "Ba 45%, O 43%"}, {"frequency_cm-1": 105, "symmetry": "Eg", "relative_intensity": null, "raman_active": true, "kinetic_energy": "Ba 72%"}, {"frequency_cm-1": 106, "symmetry": "A2g", "relative_intensity": null, "raman_active": false, "kinetic_energy": "Pb 55%, Ba 34%"}, {"frequency_cm-1": 114, "symmetry": "Eg", "relative_intensity": null, "raman_active": true, "kinetic_energy": "O 70%"}, {"frequency_cm-1": 115, "symmetry": "Eu (⊥ c)", "relative_intensity": 1, "raman_active": false, "kinetic_energy": "O 84%", "motion": "bends B₃O₆ groups"}, {"frequency_cm-1": 115, "symmetry": "A2g", "relative_intensity": null, "raman_active": false, "kinetic_energy": "O 74%, B 23%", "motion": "shifts B₃O₆ groups"}, {"frequency_cm-1": 121, "symmetry": "A2u (∥ c)", "relative_intensity": 0, "raman_active": false, "kinetic_energy": "Ba 53%, Pb 41%"}, {"frequency_cm-1": 126, "symmetry": "A1g", "relative_intensity": null, "raman_active": true, "kinetic_energy": "O 74%, B 26%", "motion": "shifts B₃O₆ groups"}, {"frequency_cm-1": 127, "symmetry": "Eu (⊥ c)", "relative_intensity": 0, "raman_active": false, "kinetic_energy": "O 59%, Ba 30%"}, {"frequency_cm-1": 133, "symmetry": "Eg", "relative_intensity": null, "raman_active": true, "kinetic_energy": "O 58%, Ba 25%, B 15%", "motion": "shifts B₃O₆ groups"}, {"frequency_cm-1": 136, "symmetry": "A1u", "relative_intensity": null, "raman_active": false, "kinetic_energy": "O 46%, Ba 38%, B 16%"}, {"frequency_cm-1": 140, "symmetry": "Eu (⊥ c)", "relative_intensity": 3, "raman_active": false, "kinetic_energy": "O 75%"}, {"frequency_cm-1": 144, "symmetry": "Eg", "relative_intensity": null, "raman_active": true, "kinetic_energy": "O 64%, B 16%", "motion": "shifts B₃O₆ groups"}, {"frequency_cm-1": 145, "symmetry": "Eu (⊥ c)", "relative_intensity": 2, "raman_active": false, "kinetic_energy": "O 75%"}, {"frequency_cm-1": 153, "symmetry": "A2g", "relative_intensity": null, "raman_active": false, "kinetic_energy": "O 80%", "motion": "turns B₃O₆ groups"}, {"frequency_cm-1": 166, "symmetry": "Eu (⊥ c)", "relative_intensity": 7, "raman_active": false, "kinetic_energy": "O 77%", "motion": "turns B₃O₆ groups"}, {"frequency_cm-1": 169, "symmetry": "A2u (∥ c)", "relative_intensity": 4, "raman_active": false, "kinetic_energy": "O 90%", "motion": "turns B₃O₆ groups"}, {"frequency_cm-1": 169, "symmetry": "A1g", "relative_intensity": null, "raman_active": true, "kinetic_energy": "O 85%", "motion": "turns B₃O₆ groups"}, {"frequency_cm-1": 188, "symmetry": "Eu (⊥ c)", "relative_intensity": 0, "raman_active": false, "kinetic_energy": "O 89%", "motion": "turns B₃O₆ groups"}, {"frequency_cm-1": 195, "symmetry": "Eg", "relative_intensity": null, "raman_active": true, "kinetic_energy": "O 96%", "motion": "bends B₃O₆ groups"}, {"frequency_cm-1": 210, "symmetry": "A2u (∥ c)", "relative_intensity": 3, "raman_active": false, "kinetic_energy": "O 91%"}, {"frequency_cm-1": 214, "symmetry": "A1u", "relative_intensity": null, "raman_active": false, "kinetic_energy": "O 84%", "motion": "turns B₃O₆ groups"}, {"frequency_cm-1": 215, "symmetry": "Eg", "relative_intensity": null, "raman_active": true, "kinetic_energy": "O 97%", "motion": "bends B₃O₆ groups"}, {"frequency_cm-1": 265, "symmetry": "A2g", "relative_intensity": null, "raman_active": false, "kinetic_energy": "O 85%"}, {"frequency_cm-1": 308, "symmetry": "A1u", "relative_intensity": null, "raman_active": false, "kinetic_energy": "O 91%", "motion": "bends B₃O₆ groups"}, {"frequency_cm-1": 309, "symmetry": "A1g", "relative_intensity": null, "raman_active": true, "kinetic_energy": "O 92%"}, {"frequency_cm-1": 390, "symmetry": "Eu (⊥ c)", "relative_intensity": 4, "raman_active": false, "kinetic_energy": "O 98%", "motion": "bends B₃O₆ groups"}, {"frequency_cm-1": 393, "symmetry": "Eg", "relative_intensity": null, "raman_active": true, "kinetic_energy": "O 98%", "motion": "bends B₃O₆ groups"}, {"frequency_cm-1": 399, "symmetry": "Eu (⊥ c)", "relative_intensity": 3, "raman_active": false, "kinetic_energy": "O 98%", "motion": "bends B₃O₆ groups"}, {"frequency_cm-1": 402, "symmetry": "Eg", "relative_intensity": null, "raman_active": true, "kinetic_energy": "O 98%", "motion": "bends B₃O₆ groups"}, {"frequency_cm-1": 477, "symmetry": "Eg", "relative_intensity": null, "raman_active": true, "kinetic_energy": "O 79%, B 21%", "motion": "bends B₃O₆ groups"}, {"frequency_cm-1": 480, "symmetry": "Eu (⊥ c)", "relative_intensity": 0, "raman_active": false, "kinetic_energy": "O 79%, B 21%", "motion": "bends B₃O₆ groups"}, {"frequency_cm-1": 481, "symmetry": "Eg", "relative_intensity": null, "raman_active": true, "kinetic_energy": "O 79%, B 21%", "motion": "bends B₃O₆ groups"}, {"frequency_cm-1": 484, "symmetry": "Eu (⊥ c)", "relative_intensity": 0, "raman_active": false, "kinetic_energy": "O 79%, B 21%", "motion": "bends B₃O₆ groups"}, {"frequency_cm-1": 601, "symmetry": "A2g", "relative_intensity": null, "raman_active": false, "kinetic_energy": "O 67%, B 33%", "motion": "bends B₃O₆ groups"}, {"frequency_cm-1": 606, "symmetry": "A1g", "relative_intensity": null, "raman_active": true, "kinetic_energy": "O 69%, B 31%", "motion": "bends B₃O₆ groups"}, {"frequency_cm-1": 608, "symmetry": "A2u (∥ c)", "relative_intensity": 0, "raman_active": false, "kinetic_energy": "O 69%, B 31%", "motion": "bends B₃O₆ groups"}, {"frequency_cm-1": 611, "symmetry": "A1u", "relative_intensity": null, "raman_active": false, "kinetic_energy": "O 71%, B 29%", "motion": "bends B₃O₆ groups"}, {"frequency_cm-1": 626, "symmetry": "A2g", "relative_intensity": null, "raman_active": false, "kinetic_energy": "O 75%, B 25%", "motion": "bends B₃O₆ groups"}, {"frequency_cm-1": 629, "symmetry": "A2u (∥ c)", "relative_intensity": 0, "raman_active": false, "kinetic_energy": "O 74%, B 26%", "motion": "bends B₃O₆ groups"}, {"frequency_cm-1": 633, "symmetry": "A1g", "relative_intensity": null, "raman_active": true, "kinetic_energy": "O 75%, B 25%", "motion": "bends B₃O₆ groups"}, {"frequency_cm-1": 637, "symmetry": "A1u", "relative_intensity": null, "raman_active": false, "kinetic_energy": "O 74%, B 26%", "motion": "bends B₃O₆ groups"}, {"frequency_cm-1": 680, "symmetry": "Eg", "relative_intensity": null, "raman_active": true, "kinetic_energy": "B 87%", "motion": "bends B₃O₆ groups"}, {"frequency_cm-1": 689, "symmetry": "Eg", "relative_intensity": null, "raman_active": true, "kinetic_energy": "B 86%", "motion": "bends B₃O₆ groups"}, {"frequency_cm-1": 700, "symmetry": "Eu (⊥ c)", "relative_intensity": 0, "raman_active": false, "kinetic_energy": "B 85%, O 15%", "motion": "bends B₃O₆ groups"}, {"frequency_cm-1": 707, "symmetry": "Eu (⊥ c)", "relative_intensity": 0, "raman_active": false, "kinetic_energy": "B 84%, O 16%", "motion": "bends B₃O₆ groups"}, {"frequency_cm-1": 708, "symmetry": "A2u (∥ c)", "relative_intensity": 10, "raman_active": false, "kinetic_energy": "B 73%, O 27%", "motion": "bends B₃O₆ groups"}, {"frequency_cm-1": 739, "symmetry": "A1u", "relative_intensity": null, "raman_active": false, "kinetic_energy": "B 68%, O 32%", "motion": "bends B₃O₆ groups"}, {"frequency_cm-1": 752, "symmetry": "A1g", "relative_intensity": null, "raman_active": true, "kinetic_energy": "B 66%, O 34%", "motion": "bends B₃O₆ groups"}, {"frequency_cm-1": 756, "symmetry": "A2g", "relative_intensity": null, "raman_active": false, "kinetic_energy": "B 65%, O 34%", "motion": "bends B₃O₆ groups"}, {"frequency_cm-1": 776, "symmetry": "A2u (∥ c)", "relative_intensity": 0, "raman_active": false, "kinetic_energy": "O 100%", "motion": "stretches B–O symmetrically"}, {"frequency_cm-1": 777, "symmetry": "A1u", "relative_intensity": null, "raman_active": false, "kinetic_energy": "O 99%", "motion": "stretches B–O symmetrically"}, {"frequency_cm-1": 778, "symmetry": "A2g", "relative_intensity": null, "raman_active": false, "kinetic_energy": "O 95%"}, {"frequency_cm-1": 779, "symmetry": "A1g", "relative_intensity": null, "raman_active": true, "kinetic_energy": "O 95%"}, {"frequency_cm-1": 964, "symmetry": "Eu (⊥ c)", "relative_intensity": 3, "raman_active": false, "kinetic_energy": "O 85%", "motion": "stretches B–O"}, {"frequency_cm-1": 965, "symmetry": "Eu (⊥ c)", "relative_intensity": 0, "raman_active": false, "kinetic_energy": "O 87%", "motion": "stretches B–O"}, {"frequency_cm-1": 969, "symmetry": "Eg", "relative_intensity": null, "raman_active": true, "kinetic_energy": "O 86%", "motion": "stretches B–O"}, {"frequency_cm-1": 970, "symmetry": "Eg", "relative_intensity": null, "raman_active": true, "kinetic_energy": "O 87%", "motion": "stretches B–O"}, {"frequency_cm-1": 1122, "symmetry": "A2g", "relative_intensity": null, "raman_active": false, "kinetic_energy": "B 52%, O 48%", "motion": "stretches B–O antisymmetrically"}, {"frequency_cm-1": 1122, "symmetry": "A1g", "relative_intensity": null, "raman_active": true, "kinetic_energy": "B 52%, O 48%", "motion": "stretches B–O antisymmetrically"}, {"frequency_cm-1": 1122, "symmetry": "A2u (∥ c)", "relative_intensity": 0, "raman_active": false, "kinetic_energy": "B 52%, O 48%", "motion": "stretches B–O antisymmetrically"}, {"frequency_cm-1": 1122, "symmetry": "A1u", "relative_intensity": null, "raman_active": false, "kinetic_energy": "B 52%, O 48%", "motion": "stretches B–O antisymmetrically"}, {"frequency_cm-1": 1230, "symmetry": "Eg", "relative_intensity": null, "raman_active": true, "kinetic_energy": "B 66%, O 34%", "motion": "stretches B–O"}, {"frequency_cm-1": 1242, "symmetry": "Eg", "relative_intensity": null, "raman_active": true, "kinetic_energy": "B 67%, O 33%", "motion": "stretches B–O"}, {"frequency_cm-1": 1251, "symmetry": "Eu (⊥ c)", "relative_intensity": 100, "raman_active": false, "kinetic_energy": "B 66%, O 34%", "motion": "stretches B–O"}, {"frequency_cm-1": 1263, "symmetry": "Eu (⊥ c)", "relative_intensity": 8, "raman_active": false, "kinetic_energy": "B 67%, O 33%", "motion": "stretches B–O"}, {"frequency_cm-1": 1388, "symmetry": "Eu (⊥ c)", "relative_intensity": 41, "raman_active": false, "kinetic_energy": "B 73%, O 27%", "motion": "stretches B–O"}, {"frequency_cm-1": 1395, "symmetry": "Eu (⊥ c)", "relative_intensity": 64, "raman_active": false, "kinetic_energy": "B 72%, O 28%", "motion": "stretches B–O"}, {"frequency_cm-1": 1398, "symmetry": "Eg", "relative_intensity": null, "raman_active": true, "kinetic_energy": "B 73%, O 27%", "motion": "stretches B–O"}, {"frequency_cm-1": 1405, "symmetry": "Eg", "relative_intensity": null, "raman_active": true, "kinetic_energy": "B 72%, O 28%", "motion": "stretches B–O"}, {"frequency_cm-1": 1492, "symmetry": "A2u (∥ c)", "relative_intensity": 0, "raman_active": false, "kinetic_energy": "B 76%, O 24%", "motion": "stretches B–O"}, {"frequency_cm-1": 1511, "symmetry": "A1u", "relative_intensity": null, "raman_active": false, "kinetic_energy": "B 76%, O 24%", "motion": "stretches B–O"}, {"frequency_cm-1": 1512, "symmetry": "A2g", "relative_intensity": null, "raman_active": false, "kinetic_energy": "B 76%, O 24%", "motion": "stretches B–O"}, {"frequency_cm-1": 1526, "symmetry": "A1g", "relative_intensity": null, "raman_active": true, "kinetic_energy": "B 75%, O 25%", "motion": "stretches B–O"}]}, "ground_state": {"method": "r²SCAN", "program": "dft", "energy_above_hull_meV_per_atom": 9, "magnetic_order": "none"}, "notes_on_the_results": {"notes": ["The Born charges, as means over directions and each element's atoms, are 2.69 for Ba, 3.11 for Pb, 2.13 for B and −1.77 for O. A line's dipole needn't follow from the mean Born charges, since their principal values run from 2.67 to 4.01 for Pb, from 0.71 to 3.38 for B and from −2.83 to −0.65 for O."]}, "run_times": {"this_property": ["r²SCAN DFPT Γ-point phonons, permittivity and Born charges with their ground state (42 atoms, 25 k-points, further k-points of its own for the field's response): 80 s on 16 vCPUs (AMD EPYC)."]}}